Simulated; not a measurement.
{"formula": "K2TiO3", "space_group": "Cmcm", "property": "point defect", "of": {"defect": "Al on Ti's site"}, "method": {"name": "r²SCAN supercell at one k-point, searched from several starting structures in PBEsol, relaxed in VASP, given its energies by single points in our DFT code, corrected for its size, and set against HSE06's band edges", "program": "VASP 6.6.1 for the supercells' structures, with our DFT code for their energies, our DFT code for the band edges and the permittivity, and pydefect 0.10.1 for the correction", "known_error": "Twenty-four acceptors' levels were 0.26 eV from measured ones on average, and mostly too deep; formation energies were 0.5 eV off for Schottky and Frenkel pairs, nearly all in halides, and a like calculation of neutral oxygen vacancies was 0.8 eV off. All those tests but the oxygen vacancies' had VASP's energies for the supercells, and not our DFT code's. The cells weren't relaxed again in our DFT code, which would usually change the energies only slightly. A capture's relaxation and emission peak are more sensitive to that."}, "notes": ["Charges from +1 to −1 were calculated, in a supercell of 72 atoms whose images lie 10.0 Å apart. There, at one mean-value k-point, away from Γ, VASP relaxed twelve defect structures with PBEsol, and then, with r²SCAN, the best at each charge that the defect held. A relaxation stops, often at its first step in the second functional, once it is predicted to gain under 4 meV more in the first or 8 meV in the second, and that gain is counted. One that runs out of steps may have up to 50 meV left. The size correction (after Kumagai and Oba) uses a static permittivity of 7 to 24 by axis.", "This Al has no valence electron left to give once the defect's charge is −1, so at +1 the further holes are on the host's atoms. Only the nearest neighbours are listed, so longer bonds may be left out. In such a compound of Ti, HSE06's gap may be too wide as well as too narrow, and the levels' depths err with it. The edges' error also passes into the formation energies of charged states, and of those with a shallow or localised carrier.", "The remaining notes are on the crystal's structure and ground state.", "In a wide-gap oxide of Ti, V, Nb, Ta, Mo or W, the gap in r²SCAN is typically 0 to 15% below the measured edge of absorption, by our tests."], "caution": "Some of these results are doubtful; see the notes after them.", "structure": {"cell": {"a": 10.029, "b": 6.955, "c": 5.446}, "sites": [["K", "8g", 0.1624, 0.1482, 0.25], ["Ti", "4c", 0, 0.5852, 0.25], ["O", "4c", 0, 0.8379, 0.25], ["O", "8e", 0.3737, 0, 0]], "relaxed_in": "r²SCAN", "starting_structure": "a calculated one from the Materials Project"}, "values": {"host_band_gap_eV": 5.19, "stable_charges": [1, 0, -1], "transition_levels": [{"charges": "+1/0", "above_valence_band_eV": 1.05, "below_conduction_band_eV": 4.14}, {"charges": "0/-1", "above_valence_band_eV": 1.49, "below_conduction_band_eV": 3.71}], "formation_energy_with_fermi_level_at_valence_band_top_eV": {"+1": null, "0": 1.86, "-1": 3.34}, "formation_energy_with_fermi_level_in_mid_gap_eV": 0.75, "growth_for_these_energies": {"favours_the_defect": "most", "chemical_potentials_from_elements_at_0_K_eV": {"Al": -7.33, "Ti": -9.21}, "in_equilibrium_with": ["O₂ gas at 1000 K and 1 bar", "solid KAlO₂ from the Materials Project", "solid K₄TiO₄ from the Materials Project"]}, "unpaired_electrons": {"+1": null, "0": 1, "-1": 0}, "capture_of_a_carrier": {"charge_before": 0, "captures": "electron", "zero_phonon_line_eV": 3.71, "relaxation_energy_eV": 1.29, "mean_phonon_energy_meV": 55, "huang_rhys_factor": 23.6, "classical_barrier_to_nonradiative_capture_eV": 1.13, "emission_peak_if_radiative_eV": 2.41, "emission_width_at_300_K_eV": 0.71}}, "ground_state": {"method": "r²SCAN", "program": "our DFT code", "energy_above_hull_meV_per_atom": 0, "magnetic_order": "none"}, "notes_on_the_results": {"notes": ["Aligned by the mean electrostatic potential, HSE06's valence-band top lies 0.69 eV below r²SCAN's, and its conduction-band bottom 0.54 eV above r²SCAN's, whose gap is 3.96 eV with the supercell's settings. Unless it is said below, a deep level stays put while those edges move, so its depth changes by that edge's shift.", "The formation energies and levels are from single points in our DFT code with r²SCAN, at the same k-point, on the structures that VASP relaxed: the perfect cell's and the defect's at charges of +1, 0 and −1. The elements' energies are our DFT code's too, as the chemical potentials are. The structures, the spins, the orbitals that decide which states count and the relaxation that follows a capture are VASP's. So are r²SCAN's own gap and band edges above, and the energy by which the perfect crystal traps a carrier, which therefore compares only roughly with the energies here.", "At a charge of −1, it has 5 O at 1.76 to 1.95 Å, where Ti had 5 O at 1.76 to 1.95 Å. At a charge of 0, with one unpaired electron and 64% of the atoms' spin on one O, it has 5 O at 1.80 to 1.90 Å, where Ti had 5 O at 1.76 to 1.95 Å. At a charge of +1, it has 5 O at 1.77 to 2.05 Å, where Ti had 5 O at 1.76 to 1.95 Å, and lies 0.3 Å off the site, and one O atom has moved 1.0 Å off its site, and two O have formed a bond of 1.55 Å.", "At a charge of 0 the defect can capture an electron from the conduction-band bottom, which frees 3.71 eV. The atoms then move, by 3.9 amu^½ Å in mass-weighted distance, and give 1.29 eV to phonons, so the emission peaks at 2.41 eV. Of that relaxation, 0.43 eV is the correction for the cell's size, mostly for the ions' polarisation beyond it. The motion and its forces are only those within the cell. By the forces that set off that motion, the phonons' mean energy is 55 meV, and so the Huang–Rhys factor is 24. That makes the band 0.63 eV wide at half its height in the cold, and 0.71 eV at 300 K. The two states' parabolas cross 1.1 eV up, which is the classical barrier to capture without light. Any error in HSE06's gap passes into these energies. Stiff modes rule the phonons' mean energy, so the Huang–Rhys factor is a lower bound. The electron is taken from its band's edge, though by this method it first traps itself in this crystal, by 0.59 eV, which would lower the zero-phonon line by as much. In our tests in GaN, this method's emission peaks were 0.15 to 0.9 eV too low.", "O₂ is taken as no richer than at 1000 K and 1 bar, and all else is at 0 K. With the Fermi level less than 1.85 eV below the conduction-band bottom its energy is below zero, so it would form until it had pushed the Fermi level back.", "With two or more holes, this defect may have a lower structure than the search found, since two O atoms can then bond, and not every pair was tried. So the values that this is likeliest to change aren't given, and the others are for the structures that were found."]}, "run_times": {"this_property": ["Our DFT code, r²SCAN single point (12 atoms, 75 k-points): 8 s on 4 vCPUs (AMD EPYC).", "Our DFT code, HSE06 single point with band energies (12 atoms, 36 k-points, bands at 2 k-points): 36 s on 16 vCPUs (AMD EPYC).", "Our DFT code, r²SCAN single point with band energies (12 atoms, 90 k-points, bands at 4 k-points): 8 s on 4 vCPUs (AMD EPYC).", "Our DFT code, r²SCAN DFPT Γ-point phonons, permittivity and Born charges with their ground state (12 atoms, 75 k-points, further k-points of its own for the field's response): 27 s on 16 vCPUs (AMD EPYC).", "pydefect, finite-size charge corrections, 14 runs: 2 to 5 s each on 4 vCPUs (Intel Xeon), summing to 38 s.", "Our DFT code, r²SCAN single point, 4 runs (72 atoms, 1 k-point): from 71 s (charged cell) to 1.9 min (spin-polarised) on 4 vCPUs (Intel Xeon), summing to 5.5 min.", "Its runs, timed or not, include those on the perfect crystal, and any on an element, but not those behind its hull of competing phases."]}}